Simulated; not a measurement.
{"material": "amorphous Hf₅₄Mg₃₁Al₁₅ oxynitride with 35% N", "family": "amorphous high-κ oxides", "design": {"base": "Hf", "second": "Al", "second_percent": 15, "third": "Mg", "third_percent": 31, "fourth": null, "fourth_percent": 0, "nitrogen": 35}, "nominal_atomic_percent": {"Al": 6.32, "Hf": 22.74, "Mg": 13.06, "N": 20.26, "O": 37.63}, "method": "One cell of this glass, which learned potentials quenched from the melt and DFT then relaxed. One cell's values scatter about the glass's. Springs kept the hot anions from pairing. So fast a quench leaves more disorder than a real glass has, and the composition may really crystallise or unmix. VASP then calculated the cells in r²SCAN+rVV10 at one k-point, without spin. A cell counts as relaxed if no force is over 0.15 eV/Å. A learned potential proposes how the ions follow a strain or a field, and directions in which it slides are pinned. That can leave one cell's modulus a fifth too high. The moduli are Voigt's averages, an upper bound. Neighbours are counted within 1.32 times the cation's usual distance to its three nearest anions, and their means are over the cations. The mean bond length averages each kind of bond's median. The formation energy is from the elements' crystals and molecules, whose runs had their own cutoff and k-meshes, with no correction. The electrons' responses are plain r²SCAN's. The spectrum is of independent electrons on a finer mesh, with the empty bands raised by HSE06's shift. Tauc's line is fitted where α is 30,000 to 200,000 per cm, and no gap is given where it ends well below the cells' lowest transitions. The index is at 633 nm, from ε∞ in a finite field, with that spectrum's dispersion.", "check_against_measurements": {"summary": "Against measurements on dense films and bulk glasses of oxides and oxynitrides, this method's mean error, and its root-mean-square error in a change, were: density 1% low and 5% (45 cases); Young's modulus 18% low and 21% (29 cases); index 1% high and 3% (34 cases); dielectric constant κ 3% low and 37% (76 cases); Tauc gap 13% low and 23% (31 cases, and 1 with no value). Over amorphous materials of all sorts, they were 1% high and 2% for 50 bond lengths, and 1% high and 13% for 53 coordination numbers. No formation energy or thermal conductivity was compared.", "properties": {"density": {"bar": "met", "least_change_taken_as_resolved": "12%"}, "Young's modulus": {"bar": "missed, with an error in a change of 21% (23% among films), against a bar of 11% and 64% for predicting no change", "least_change_taken_as_resolved": "26%"}, "refractive index": {"bar": "missed, with an error in a change of 4.1% among films, against a bar of 3.5% and 19% for predicting no change", "least_change_taken_as_resolved": "7%"}, "dielectric constant κ": {"bar": "missed, with an error in a change of 37% (45% among films), against a bar of 15% and 90% for predicting no change", "least_change_taken_as_resolved": "57%"}, "Tauc gap": {"bar": "missed, with an error in a change of 23%, against a bar of 9% and 39% for predicting no change", "least_change_taken_as_resolved": "26%"}, "mean bond length": {"bar": "missed, with an error in a change of 2.7% among films, against a bar of 2% and 22% for predicting no change", "least_change_taken_as_resolved": "4%"}, "mean coordination number": {"bar": "missed, with an error in a change of 13% (15% among films), against a bar of 10% and 69% for predicting no change", "least_change_taken_as_resolved": "17%"}}}, "atoms_in_the_cell": {"Al": 6, "Hf": 23, "Mg": 13, "N": 20, "O": 38}, "density_g_per_cm3": 7.414, "youngs_modulus_gpa": 149.978, "mean_coordination": 5.286, "mean_bond_length_angstrom": 2.07, "formation_energy_ev_per_atom": -2.715, "static_dielectric_constant": 19.207, "refractive_index": 2.176, "tauc_gap_ev": 3.86, "bulk_modulus_gpa": 144.169, "shear_modulus_gpa": 56.526, "electronic_dielectric_constant": 4.515, "hse06_gap_between_levels_at_gamma_ev": 3.639, "failures": [], "structure_from_the_learned_potential": {"cubic_cell_side_angstrom": 10.72, "positions_angstrom": {"Al": [[3.162, 2.296, 1.626], [0.658, 0.754, 2.379], [6.744, 6.124, 5.366], [0.369, 3.314, 3.047], [9.786, 5.305, 6.089], [9.384, 7.062, 3.478]], "Hf": [[6.286, 9.88, 0.865], [7.489, 7.0, 0.925], [2.848, 9.606, 1.311], [8.374, 2.351, 0.755], [7.558, 6.338, 8.56], [9.91, 0.512, 7.851], [1.894, 6.424, 3.206], [4.976, 4.702, 8.034], [3.409, 0.659, 4.523], [0.101, 4.067, 8.577], [2.691, 9.528, 8.217], [0.88, 9.377, 4.866], [2.106, 1.636, 7.45], [5.386, 1.491, 8.777], [4.622, 7.374, 10.493], [1.677, 7.113, 10.096], [8.576, 8.657, 5.701], [5.08, 4.854, 2.595], [8.368, 10.532, 3.233], [8.04, 4.208, 3.412], [6.969, 1.117, 6.012], [9.747, 9.655, 0.353], [2.421, 6.663, 6.731]], "Mg": [[9.698, 2.239, 5.364], [10.009, 5.362, 0.938], [5.776, 3.692, 0.079], [5.347, 9.066, 6.088], [1.783, 3.997, 5.637], [4.865, 8.124, 3.547], [1.537, 1.194, 10.34], [2.823, 4.23, 10.152], [10.202, 8.486, 8.311], [4.8, 3.334, 5.539], [7.804, 3.211, 8.337], [7.154, 9.475, 8.721], [6.068, 1.942, 3.159]], "N": [[3.056, 8.797, 10.058], [8.584, 1.79, 7.023], [4.75, 8.808, 1.594], [6.241, 5.953, 7.097], [5.868, 2.842, 7.277], [10.191, 9.68, 6.51], [6.842, 3.455, 1.834], [1.947, 10.374, 3.22], [8.138, 6.053, 2.559], [7.413, 10.101, 4.909], [6.452, 7.81, 9.851], [8.979, 10.283, 9.383], [0.753, 5.308, 6.916], [8.079, 8.974, 1.462], [1.694, 7.483, 4.929], [8.733, 6.55, 5.228], [3.487, 6.011, 9.337], [6.189, 4.589, 4.35], [9.748, 8.929, 3.841], [1.125, 0.2, 8.598]], "O": [[2.948, 2.412, 5.73], [4.376, 3.114, 9.491], [8.329, 8.056, 7.717], [4.034, 2.115, 3.069], [0.886, 10.452, 0.819], [1.622, 4.426, 3.669], [6.192, 7.7, 4.906], [3.743, 8.266, 7.036], [6.973, 2.217, 10.017], [8.708, 6.123, 10.402], [6.185, 10.498, 7.316], [1.728, 2.876, 9.164], [2.118, 10.646, 6.043], [8.032, 1.898, 4.079], [3.298, 0.839, 0.635], [6.898, 0.689, 1.947], [3.793, 3.907, 1.186], [9.482, 3.068, 9.863], [1.363, 7.833, 8.116], [0.011, 6.397, 2.513], [5.329, 1.52, 4.932], [0.374, 2.571, 6.943], [3.728, 0.589, 8.124], [5.883, 10.539, 9.849], [9.673, 3.648, 1.97], [2.19, 7.467, 1.396], [4.367, 9.71, 4.546], [5.598, 6.047, 1.083], [0.175, 1.726, 3.86], [10.606, 8.047, 10.268], [9.788, 4.081, 4.72], [0.822, 5.191, 10.233], [3.948, 6.315, 3.3], [8.966, 4.838, 7.709], [9.564, 0.79, 1.657], [1.367, 2.349, 1.685], [6.53, 4.791, 9.417], [3.551, 4.948, 6.419]]}}, "structure_relaxed_by_dft": {"cubic_cell_side_angstrom": 10.701, "positions_angstrom": {"Al": [[3.206, 2.525, 1.805], [0.71, 0.771, 2.415], [6.809, 6.083, 5.348], [0.305, 3.31, 3.141], [9.816, 5.271, 6.078], [9.452, 7.039, 3.437]], "Hf": [[6.331, 9.907, 0.783], [7.483, 7.017, 0.898], [2.936, 9.575, 1.405], [8.314, 2.354, 0.73], [7.535, 6.319, 8.523], [9.844, 0.526, 7.848], [1.953, 6.394, 3.287], [4.981, 4.618, 7.845], [3.341, 0.426, 4.685], [0.064, 4.062, 8.62], [2.628, 9.502, 8.26], [0.817, 9.287, 4.929], [2.047, 1.639, 7.52], [5.391, 1.471, 8.661], [4.62, 7.344, 10.419], [1.644, 7.126, 10.181], [8.477, 8.607, 5.613], [5.077, 4.803, 2.605], [8.431, 10.553, 3.167], [8.063, 4.241, 3.373], [6.875, 1.116, 5.881], [9.784, 9.724, 0.335], [2.413, 6.598, 6.863]], "Mg": [[9.61, 2.214, 5.387], [9.96, 5.369, 0.964], [5.703, 3.711, 0.005], [5.29, 8.867, 6.174], [1.799, 3.975, 5.634], [5.02, 8.063, 3.526], [1.713, 1.194, 10.416], [2.833, 4.254, 10.027], [10.131, 8.468, 8.313], [4.656, 3.234, 5.275], [7.788, 3.206, 8.307], [7.115, 9.457, 8.64], [6.098, 2.012, 3.071]], "N": [[3.035, 8.821, 10.127], [8.447, 1.733, 6.997], [4.861, 8.805, 1.597], [6.215, 5.99, 7.041], [5.783, 2.788, 7.058], [10.117, 9.66, 6.515], [6.852, 3.519, 1.761], [1.949, 10.35, 3.323], [8.235, 6.068, 2.472], [7.427, 10.117, 4.785], [6.465, 7.814, 9.801], [8.895, 10.263, 9.37], [0.763, 5.225, 6.959], [8.121, 9.014, 1.434], [1.638, 7.41, 5.028], [8.779, 6.483, 5.169], [3.417, 6.045, 9.217], [6.255, 4.604, 4.326], [9.739, 8.893, 3.824], [1.069, 0.206, 8.674]], "O": [[2.844, 2.296, 5.719], [4.353, 3.108, 9.308], [8.275, 8.039, 7.645], [4.191, 2.968, 3.199], [0.997, 10.46, 0.882], [1.619, 4.412, 3.705], [6.369, 7.723, 4.923], [3.723, 8.204, 7.147], [6.903, 2.21, 9.945], [8.672, 6.077, 10.335], [6.113, 10.439, 7.2], [1.701, 2.867, 9.199], [2.118, 10.496, 6.179], [7.944, 1.968, 4.069], [3.453, 0.945, 0.991], [6.958, 0.762, 1.852], [3.797, 3.991, 1.0], [9.394, 3.05, 9.793], [1.308, 7.817, 8.176], [0.105, 6.367, 2.499], [5.202, 1.344, 4.682], [0.263, 2.475, 7.022], [3.65, 0.595, 8.238], [5.809, 10.5, 9.744], [9.662, 3.614, 1.954], [2.256, 7.476, 1.472], [4.275, 9.454, 4.64], [5.591, 6.076, 1.051], [0.043, 1.642, 3.866], [10.56, 8.048, 10.297], [9.847, 4.027, 4.683], [0.788, 5.205, 10.232], [4.001, 6.316, 3.346], [8.943, 4.814, 7.658], [9.61, 0.834, 1.585], [1.426, 2.386, 1.854], [6.487, 4.748, 9.293], [3.513, 4.899, 6.33]]}}, "run_times": ["melt and quench on the learned potential PET-MAD-S 1.6 (with VASP's single points, to correct its pressure), 6 runs (97 to 102 atoms): 7,623 to 10,563 s each on 4 vCPUs (AMD EPYC).", "r²SCAN+rVV10 relaxation in VASP, 6 runs (97 to 102 atoms): 304 to 1,082 s each on 16 vCPUs (AMD EPYC, Intel Xeon).", "r²SCAN response to a field in VASP, 4 runs (97 to 102 atoms): 780 to 1,699 s each on 16 vCPUs (AMD EPYC, Intel Xeon).", "r²SCAN+rVV10 force constants in VASP, 4 runs (97 to 102 atoms): 449 to 2,287 s each on 16 vCPUs (AMD EPYC, Intel Xeon).", "r²SCAN+rVV10 elastic constants in VASP, 6 runs (97 to 102 atoms): 801 to 1,106 s each on 16 vCPUs (AMD EPYC, Intel Xeon).", "HSE06 levels in VASP, 4 runs (97 to 102 atoms): 167 to 271 s each on 16 vCPUs (AMD EPYC, Intel Xeon).", "r²SCAN optical spectrum in VASP, 4 runs (97 to 102 atoms): 353 to 577 s each on 16 vCPUs (AMD EPYC, Intel Xeon)."]}